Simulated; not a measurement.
{"material": "amorphous Mg₀.₇Hf₀.₃O₁.₃ on 4H-SiC", "family": "amorphous insulators on GaN and silicon carbide", "design": {"channel": "4H-SiC", "host": "Mg", "guest": "Hf", "share": 0.3, "nitrogen": 0}, "what": "one cell of amorphous Mg₀.₇Hf₀.₃O₁.₃", "formula": "Hf15Mg35O65", "method": "Quenched from the melt with the learned potential PET-MAD, which also gave the vibrations, and relaxed with its cell in r²SCAN (our DFT code). The gap with vibrations is from one snapshot, so its difference from the gap at rest is noisy. A gap is at Γ. It passes over one filled level for every 20 anions, and up to as many empty ones that are spread over fewer than ten atoms. The optical permittivity is from r²SCAN in VASP.", "check_against_measurements": {"summary": "Barriers for holes were compared with 18 photoemission values from three groups, mostly of simple oxides on GaN. A change of insulator within one group's values was 0.63 eV off, against 1.03 eV for predicting no change, but among the metal oxides alone it was hardly better than predicting no change. Barriers for electrons failed the same check (1.6 eV off, no better than no change), and oxynitrides, the interface's own dipole and the other properties are unchecked.", "properties": {"barrier for holes": {"bar": "missed, with an error in a change of 0.63 eV, where 0.5 was allowed and predicting no change gives 1.03", "least_change_taken_as_resolved": "0.65 eV"}}, "failed": {"barrier for electrons": "an error in a change of 1.63 eV, against a bar of 0.50 and 1.60 for predicting no change"}}, "known_limit": "Against 12 measured cases on GaN and SiC, ten of this method's conduction edges were within about 0.8 eV, as often high as low. MgO's was about 3 eV too low, and that of an oxide of Al and Ti 1.5 eV too high. So a change in the barrier for electrons between insulators was no better than predicting none.", "caveats": ["By our own rule, a cell is partly crystallised if its cations' strongest Bragg peak is over half a perfect crystal's. Glassy ones have 0.15 to 0.4 of it, and some lie between.", "The hybrid's gaps of these glasses can miss those of real films by about 2 eV either way. Silica's is 9.9 eV against a measured 8.9 (Afanas'ev and Stesmans, 2000), and MgO's barriers on GaN are 2.3 eV for holes and 0.1 for electrons, against a measured 1.2 and 2.8 (Supardan and colleagues, 2019)."], "quench_ps": 14.4, "partly_crystallised": false, "density_g_cm3": 5.499, "optical_permittivity_zz": 3.333, "gap_ev": {"r2scan": 4.229, "hse06": 5.205, "dielectric_dependent_pbe0": 6.413, "dielectric_dependent_pbe0_with_vibrations": 6.152}, "cations": {"Hf": {"anions_around": 6.133, "median_bond_angstrom": 2.094}, "Mg": {"anions_around": 4.857, "median_bond_angstrom": 2.045}}, "largest_force_left_ev_angstrom": 0.016, "structure_from_learned_potential": {"lattice_angstrom": [[11.143, 0.0, 0.0], [0.0, 11.143, 0.0], [0.0, 0.0, 11.143]], "sites_fractional": [["Mg", 0.5497, 0.3548, 0.1304], ["Hf", 0.6774, 0.6809, 0.8154], ["Hf", 0.4673, 0.8393, 0.965], ["Hf", 0.8399, 0.2348, 0.3842], ["Mg", 0.2631, 0.0884, 0.479], ["O", 0.1172, 0.9811, 0.4427], ["O", 0.6621, 0.2007, 0.4702], ["O", 0.5386, 0.5548, 0.7896], ["Mg", 0.8794, 0.7384, 0.2324], ["Mg", 0.9438, 0.0522, 0.1884], ["O", 0.7721, 0.8422, 0.8341], ["O", 0.6268, 0.1862, 0.1], ["Hf", 0.6607, 0.0225, 0.1779], ["O", 0.9764, 0.4929, 0.6869], ["O", 0.1066, 0.99, 0.1365], ["O", 0.9783, 0.2047, 0.279], ["O", 0.378, 0.2316, 0.489], ["O", 0.1615, 0.1022, 0.6372], ["O", 0.2623, 0.0802, 0.2982], ["Hf", 0.6243, 0.6767, 0.1575], ["O", 0.3197, 0.8183, 0.3853], ["Mg", 0.7794, 0.516, 0.3498], ["Hf", 0.9022, 0.4156, 0.8467], ["Hf", 0.9999, 0.0029, 0.5732], ["Mg", 0.8449, 0.4298, 0.142], ["Mg", 0.7995, 0.172, 0.6996], ["Mg", 0.147, 0.7757, 0.7412], ["O", 0.0451, 0.4902, 0.9419], ["O", 0.5679, 0.6855, 0.3288], ["Hf", 0.1473, 0.5009, 0.6322], ["O", 0.8241, 0.6782, 0.4064], ["Mg", 0.4154, 0.1576, 0.2598], ["Mg", 0.0612, 0.2526, 0.6461], ["O", 0.2318, 0.6183, 0.7377], ["O", 0.599, 0.9796, 0.9917], ["O", 0.1258, 0.3544, 0.5176], ["O", 0.7505, 0.6821, 0.6459], ["Mg", 0.1477, 0.2018, 0.2331], ["O", 0.6571, 0.0479, 0.6435], ["Mg", 0.8558, 0.8412, 0.6845], ["O", 0.5135, 0.5397, 0.1106], ["Mg", 0.3373, 0.394, 0.3745], ["O", 0.3004, 0.8547, 0.7186], ["Mg", 0.9811, 0.0759, 0.8843], ["Mg", 0.4672, 0.8671, 0.607], ["O", 0.9155, 0.1735, 0.547], ["O", 0.8169, 0.3537, 0.9934], ["O", 0.8543, 0.9128, 0.5148], ["O", 0.6283, 0.7327, 0.9842], ["Mg", 0.1323, 0.4193, 0.1066], ["Mg", 0.3962, 0.6922, 0.7505], ["O", 0.0962, 0.7464, 0.9022], ["O", 0.3657, 0.9857, 0.9324], ["O", 0.9958, 0.4835, 0.2092], ["O", 0.477, 0.6863, 0.5784], ["O", 0.274, 0.5095, 0.0434], ["Mg", 0.9821, 0.7492, 0.4672], ["Mg", 0.6009, 0.3486, 0.396], ["O", 0.5345, 0.8269, 0.7846], ["O", 0.4733, 0.3251, 0.2844], ["O", 0.6714, 0.1664, 0.8459], ["O", 0.2149, 0.7658, 0.1534], ["O", 0.511, 0.339, 0.9486], ["O", 0.6536, 0.5039, 0.4891], ["O", 0.199, 0.3527, 0.7407], ["Mg", 0.9553, 0.6524, 0.9505], ["Mg", 0.8165, 0.4849, 0.5978], ["O", 0.8588, 0.0468, 0.0297], ["Hf", 0.6585, 0.7055, 0.4846], ["Mg", 0.6596, 0.9799, 0.8069], ["Mg", 0.1968, 0.6009, 0.9134], ["O", 0.1001, 0.5965, 0.4757], ["O", 0.3357, 0.4859, 0.5465], ["O", 0.374, 0.6861, 0.9329], ["Mg", 0.7649, 0.1924, 0.9911], ["O", 0.4614, 0.7894, 0.1452], ["O", 0.9089, 0.02, 0.737], ["Hf", 0.4969, 0.1496, 0.9556], ["Mg", 0.4463, 0.5072, 0.9468], ["Mg", 0.4818, 0.8523, 0.3261], ["Mg", 0.1421, 0.2721, 0.8882], ["O", 0.7207, 0.8474, 0.1801], ["O", 0.5144, 0.3353, 0.6554], ["O", 0.8926, 0.4109, 0.4434], ["Mg", 0.7112, 0.005, 0.4732], ["O", 0.1396, 0.2474, 0.0597], ["O", 0.3964, 0.024, 0.5866], ["O", 0.7396, 0.3551, 0.2762], ["O", 0.1583, 0.0836, 0.8756], ["O", 0.7739, 0.5866, 0.1857], ["O", 0.9761, 0.2481, 0.8136], ["O", 0.0224, 0.811, 0.3072], ["Mg", 0.3368, 0.6525, 0.4572], ["Hf", 0.5194, 0.1614, 0.5976], ["Hf", 0.0619, 0.4497, 0.3727], ["Mg", 0.6141, 0.3466, 0.8028], ["O", 0.3235, 0.5639, 0.3094], ["O", 0.427, 0.1516, 0.7761], ["O", 0.3824, 0.1645, 0.0859], ["O", 0.7877, 0.068, 0.3001], ["O", 0.8136, 0.581, 0.875], ["O", 0.5239, 0.018, 0.2803], ["O", 0.1906, 0.3623, 0.2821], ["Hf", 0.339, 0.6378, 0.1549], ["Hf", 0.1809, 0.897, 0.2941], ["O", 0.5933, 0.8725, 0.4759], ["O", 0.7708, 0.364, 0.7213], ["Hf", 0.2895, 0.0298, 0.7558], ["Mg", 0.3337, 0.3282, 0.6307], ["Mg", 0.0861, 0.8305, 0.0552], ["Mg", 0.7906, 0.8686, 0.0073], ["Mg", 0.2307, 0.084, 0.0387], ["Mg", 0.5103, 0.5086, 0.6097], ["O", 0.0253, 0.8198, 0.6303], ["O", 0.9226, 0.7734, 0.0668]]}, "structure_after_r2scan": {"lattice_angstrom": [[11.138, 0.123, 0.06], [0.123, 10.956, 0.096], [0.06, 0.096, 11.307]], "sites_fractional": [["Mg", 0.5071, 0.3447, 0.1239], ["Hf", 0.6779, 0.6847, 0.8109], ["Hf", 0.4646, 0.8362, 0.9635], ["Hf", 0.8509, 0.2281, 0.3883], ["Mg", 0.2685, 0.0754, 0.4855], ["O", 0.1272, 0.9498, 0.4603], ["O", 0.668, 0.1954, 0.4784], ["O", 0.5515, 0.5491, 0.7882], ["Mg", 0.8675, 0.7435, 0.2304], ["Mg", 0.9413, 0.0186, 0.2053], ["O", 0.7707, 0.8447, 0.8369], ["O", 0.6225, 0.1906, 0.0935], ["Hf", 0.6611, 0.0267, 0.1763], ["O", 0.9836, 0.4769, 0.6784], ["O", 0.1169, 0.994, 0.1345], ["O", 0.9812, 0.1731, 0.2882], ["O", 0.3786, 0.2265, 0.4989], ["O", 0.1642, 0.1065, 0.6339], ["O", 0.2581, 0.0746, 0.3068], ["Hf", 0.6149, 0.6686, 0.158], ["O", 0.323, 0.8087, 0.3674], ["Mg", 0.7977, 0.5117, 0.3472], ["Hf", 0.9034, 0.4218, 0.8443], ["Hf", 0.0084, 0.0062, 0.5842], ["Mg", 0.8422, 0.4249, 0.1413], ["Mg", 0.8211, 0.1883, 0.7115], ["Mg", 0.1356, 0.78, 0.7523], ["O", 0.0494, 0.4859, 0.9368], ["O", 0.5506, 0.672, 0.3286], ["Hf", 0.1521, 0.5138, 0.6238], ["O", 0.8273, 0.6819, 0.4001], ["Mg", 0.4058, 0.1555, 0.2592], ["Mg", 0.0694, 0.268, 0.6383], ["O", 0.2273, 0.6226, 0.7387], ["O", 0.5984, 0.9782, 0.9884], ["O", 0.1497, 0.3673, 0.5071], ["O", 0.738, 0.7062, 0.6396], ["Mg", 0.1392, 0.1892, 0.2236], ["O", 0.6408, 0.0151, 0.641], ["Mg", 0.8441, 0.8536, 0.6807], ["O", 0.5032, 0.5324, 0.1154], ["Mg", 0.3263, 0.3761, 0.3891], ["O", 0.2859, 0.8592, 0.7373], ["Mg", 0.9809, 0.0741, 0.8892], ["Mg", 0.5156, 0.8789, 0.6115], ["O", 0.926, 0.1841, 0.5552], ["O", 0.8188, 0.3577, 0.9904], ["O", 0.8639, 0.9295, 0.5115], ["O", 0.6235, 0.7211, 0.9832], ["Mg", 0.1299, 0.4156, 0.1044], ["Mg", 0.3887, 0.7057, 0.743], ["O", 0.0976, 0.7478, 0.9139], ["O", 0.3676, 0.9938, 0.9367], ["O", 0.9936, 0.4841, 0.2088], ["O", 0.4848, 0.6931, 0.5792], ["O", 0.2675, 0.5162, 0.0561], ["Mg", 0.9779, 0.7747, 0.4623], ["Mg", 0.6061, 0.344, 0.3889], ["O", 0.5321, 0.8265, 0.7875], ["O", 0.4686, 0.3206, 0.2911], ["O", 0.6759, 0.1691, 0.841], ["O", 0.1998, 0.7566, 0.1661], ["O", 0.503, 0.3423, 0.9411], ["O", 0.6659, 0.4995, 0.4876], ["O", 0.1995, 0.3551, 0.7367], ["Mg", 0.9569, 0.6539, 0.9539], ["Mg", 0.8304, 0.4679, 0.5875], ["O", 0.8536, 0.0426, 0.0387], ["Hf", 0.6601, 0.6984, 0.4752], ["Mg", 0.6629, 0.9864, 0.8106], ["Mg", 0.2022, 0.6016, 0.9151], ["O", 0.0929, 0.613, 0.4768], ["O", 0.3459, 0.4931, 0.5536], ["O", 0.374, 0.6842, 0.9236], ["Mg", 0.7641, 0.1953, 0.9901], ["O", 0.4517, 0.7844, 0.1404], ["O", 0.9069, 0.0235, 0.7418], ["Hf", 0.4952, 0.1504, 0.9525], ["Mg", 0.4576, 0.5199, 0.9448], ["Mg", 0.4833, 0.8523, 0.3176], ["Mg", 0.1353, 0.2793, 0.8839], ["O", 0.7067, 0.8424, 0.179], ["O", 0.5215, 0.334, 0.6539], ["O", 0.9138, 0.4085, 0.4372], ["Mg", 0.7126, 0.0049, 0.4667], ["O", 0.1355, 0.2464, 0.0533], ["O", 0.4003, 0.0139, 0.5921], ["O", 0.7533, 0.3484, 0.2836], ["O", 0.1568, 0.0861, 0.872], ["O", 0.7687, 0.5836, 0.1871], ["O", 0.9725, 0.2473, 0.8125], ["O", 0.9982, 0.8498, 0.2922], ["Mg", 0.3559, 0.6521, 0.4525], ["Hf", 0.5219, 0.1579, 0.5997], ["Hf", 0.0809, 0.4649, 0.3637], ["Mg", 0.6133, 0.3543, 0.8003], ["O", 0.2878, 0.5517, 0.3231], ["O", 0.4303, 0.1526, 0.7744], ["O", 0.3823, 0.179, 0.0857], ["O", 0.7782, 0.0662, 0.3015], ["O", 0.8228, 0.5906, 0.866], ["O", 0.5181, 0.0197, 0.2694], ["O", 0.1888, 0.3474, 0.2753], ["Hf", 0.3291, 0.6326, 0.1727], ["Hf", 0.1804, 0.8997, 0.2955], ["O", 0.6023, 0.8701, 0.4534], ["O", 0.7725, 0.371, 0.7226], ["Hf", 0.2903, 0.0328, 0.7565], ["Mg", 0.3412, 0.3314, 0.6394], ["Mg", 0.0808, 0.8301, 0.064], ["Mg", 0.7808, 0.8664, 0.0075], ["Mg", 0.2324, 0.0878, 0.03], ["Mg", 0.5188, 0.5099, 0.6126], ["O", 0.0152, 0.8207, 0.6409], ["O", 0.9163, 0.7733, 0.0683]]}, "run_times": ["r²SCAN and HSE06 on the channel's crystal in our DFT code (8 atoms): 8 s on 16 vCPUs (Intel Xeon).", "melt, quench and vibrations of the glass with PET-MAD, 6 runs (115 atoms): 2,476 to 5,601 s each on 4 vCPUs (AMD EPYC).", "r²SCAN relaxation of the glass in our DFT code, 6 runs (115 atoms): 113 to 581 s each on 16 vCPUs (AMD EPYC, Intel Xeon).", "levels of the glass in our DFT code, once with HSE06 and twice with dielectric-dependent PBE0, 6 runs (115 atoms): 352 to 670 s each on 16 vCPUs (AMD EPYC, Intel Xeon).", "melt and quench of the insulator on the channel with PET-MAD, 10 runs (288 atoms): 747 to 1,734 s each on 16 vCPUs (AMD EPYC, Intel Xeon).", "r²SCAN relaxation of the stack in our DFT code, 10 runs (384 atoms): 267 to 905 s each on 16 vCPUs (Intel Xeon)."]}